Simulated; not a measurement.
{"formula": "KZr2Te4", "space_group": "C2/m", "property": "relaxed structure and formation energy", "method": {"name": "r²SCAN+rVV10", "program": "dft"}, "notes": ["A learned potential took the relaxation's first steps, and DFT finished it. No distortion of lower symmetry was looked for, except any that an order of spins or orbitals brings, so the crystal may be unstable against one.", "The values with spin–orbit coupling rest on a further run, with no atom moved. All the others leave it out.", "The hull is built from a list of measured and predicted phases of these elements, in the same method. Most of those were relaxed by a learned potential and then loosely by DFT, which in a few left the potential's cell as it was.", "In our tests the cohesive energies of 22 transition metals missed by 0.4 eV per atom on average, and a compound carries its elements' errors in proportion.", "The states at the Fermi level are averaged over about 0.1 eV.", "A label such as Te1 counts that element's sites, in the structure's order.", "The formation energy is relative to bcc K, ω-Zr (lower in r²SCAN+rVV10 than its usual form) and trigonal Te."], "caution": "Some of these results are doubtful; see the notes after them.", "structure": {"cell": {"a": 18.484, "b": 4.059, "c": 6.943, "beta": 111.03}, "sites": [["K", "2a", 0, 0, 0], ["Zr", "4i", 0.25, 0, 0.2575], ["Te", "4i", 0.1462, 0, 0.4889], ["Te", "4i", 0.3505, 0, 0.0144]], "relaxed_in": "r²SCAN+rVV10", "before_relaxation": {"source": "a guess, made by putting other elements into another crystal's structure, and relaxing or resizing it with learned potentials", "space_group": "C2/m", "cell": {"a": 18.845, "b": 4.094, "c": 6.995, "beta": 110.77}, "sites": [["K", "2a", 0, 0, 0], ["Zr", "4i", 0.2499, 0, 0.2577], ["Te", "4i", 0.1485, 0, 0.49], ["Te", "4i", 0.3484, 0, 0.0116]]}}, "values": {"formation_energy_eV_per_atom": -1.144, "energy_above_hull_meV_per_atom": 0, "cohesive_energy_eV_per_atom": 4.42, "band_gap_eV": 0.0, "states_at_fermi_level_per_eV_per_atom": 0.41, "unenhanced_sommerfeld_coefficient_mJ_per_K2_per_mol_of_atoms": 0.97, "density_g_per_cm3": 5.0, "volume_Å3_per_atom": 34.73, "magnetic_order": "none", "formation_energy_with_spin_orbit_eV_per_atom": -1.137, "band_gap_with_spin_orbit_eV": 0.0, "states_at_fermi_level_with_spin_orbit_per_eV_per_atom": 0.41, "dimensions_of_bonding": 3, "is_polar": false, "nearest_neighbours_Å": {"Zr–Te": 2.91, "K–Te": 3.46}, "neighbours": {"K": "6 Te (4 at 3.46 and 2 at 3.50 Å)", "Zr": "6 Te (3 at 2.91, 1 at 2.92 and 2 at 2.94 Å) [ZrTe₆ octahedron, angles 86 to 95°]", "Te1": "3 Zr at 2.91 Å and 1 K at 3.50 Å", "Te2": "3 Zr (1 at 2.92 and 2 at 2.94 Å) and 2 K at 3.46 Å"}, "shortest_distances_of_other_pairs_Å": {"Zr–Zr": 3.93}, "lowest_mixture_of_other_formulas": [{"formula": "K2Zr3Te6", "space_group": "C2/m", "share_of_atoms": 0.786, "formation_energy_eV_per_atom": -1.165, "structure_is_from": "Alexandria"}, {"formula": "ZrTe2", "space_group": "P-3m1", "share_of_atoms": 0.214, "formation_energy_eV_per_atom": -1.057, "structure_is_from": "the Materials Project"}], "energy_above_that_mixture_meV_per_atom": -2}, "notes_on_the_results": {"notes": ["Through its 6 Te, Zr shares edges with 6 Zr. That count leaves out K.", "Learned potentials relaxed some other structures of this formula and put them higher, and DFT didn't calculate them, so one may still be lower. The nearest is in space group R-3m, and is estimated to lie about 20 meV per atom higher.", "The relaxed crystal is itself among the listed phases, one built by analogy with a form of RbZr₂Te₄.", "No lower state came from starting with parallel or opposed spins."], "on_the_method": {"known_error": "On compounds with a large volume per atom in our tests, it missed measured formation enthalpies by 0.06 eV per atom and volumes by 1.7% on average. Its competing phases and elements may have used any of our builds. Put on one zero, their energies agreed within 0.13 meV per atom in nine of ten, but about one magnetic run in fifty ended in another state."}}, "run_times": {"relaxation_and_ground_state": ["The learned potential PET-MAD, first guess at the structure, which DFT may not use (7 atoms): 11 s on 4 vCPUs (Intel Xeon).", "r²SCAN+rVV10 single point, 5 runs (7 atoms): from 14 s (135 k-points, light settings) to 32 s (196 k-points, light settings) on 4 vCPUs (Intel Xeon), summing to 98 s.", "r²SCAN+rVV10 single point, 9 runs: from 10 s (7 atoms, 135 k-points, spin-polarised, light settings) to 41 s (14 atoms, 98 k-points, spin-polarised, light settings) on 16 vCPUs (Intel Xeon), summing to 2.9 min.", "r²SCAN+rVV10 relaxation (7 atoms, 200 k-points, 7 steps): 8 s on 16 vCPUs (AMD EPYC).", "r²SCAN+rVV10 single point with band energies (7 atoms, 200 k-points, bands at 264 k-points): 18 s on 16 vCPUs (Intel Xeon).", "r²SCAN+rVV10 single point with density of states (7 atoms, 135 k-points, 1,080-point k-mesh for the density of states): 11 s on 16 vCPUs (Intel Xeon).", "r²SCAN+rVV10+SOC single point with density of states (7 atoms, 135 k-points, 1,080-point k-mesh for the density of states): 65 s on 16 vCPUs (Intel Xeon).", "Together these used 81 vCPU-minutes."]}}